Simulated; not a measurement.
{"film": "Mo5Si3", "face": "Mo₅Si₃(110)", "precursor": "MoO2Br2", "co_reactants": ["SiH3N(CH3)2"], "about": "A calculated cycle of thermal atomic layer deposition (ALD), in growth on one face of the film itself, so it says nothing of nucleation on another material. Its values are calculated, and use a measurement only where they say so. The precursor and the process may never have been tried, and volatility wasn't calculated. * marks an adsorbed species, (g) a gas and (s) a solid. Formulas show which atoms are joined, and no multiple bonds.", "caveat": "In rev-vdW-DF2's tests of this slab with Cl, CO and an adatom, a finer k-mesh than the energies' moved an energy of adsorption by up to 0.01 eV (0.7%), a wider cell (where the site was the same) by 0.010 eV (0.5%), and more held layers by 0.11 eV (5.8%), where the percentages are of those energies' mean size.", "series": ["Thermal ALD on Mo₅Si₃(110) with SiH3N(CH3)2, in which the metal's precursor changes", "Thermal ALD on Mo₅Si₃(110) from MoO2Br2, in which the co-reactant changes", "Thermal ALD from MoO2Br2 and SiH3N(CH3)2, in which the film or its face changes"], "conditions": "MoO2Br2 at 10 Pa for 2 s, then SiH3N(CH3)2 at 100 Pa for 10 s, each followed by 5 s in vacuum.", "method": {"slab": "The slab was cut from the crystal at rev-vdW-DF2's lattice (a = 9.661, c = 4.905 Å), and is 6.8 Å thick, with its lowest 39% of atoms held and Si outermost. In rev-vdW-DF2 it had the lowest surface energy of 18 endings of 3 low-index faces that aren't polar, each in its smallest cell, at chemical potentials midway between those of the film's equilibria with its two neighbouring solids.", "dft": "Plane-wave PAW DFT in our DFT code. Each adsorbed fragment and each step was calculated alone on a slab about 11 to 14 Å wide. Learned potentials proposed poses and paths, and rev-vdW-DF2 gave the structures and the adsorbates' harmonic vibrations. r²SCAN+rVV10, optB88-vdW and RPBE are single points on those. optB88-vdW is close kin to rev-vdW-DF2, so their agreement shows little. RPBE has no dispersion, and can leave a molecule unbound on those structures, which acts as a false barrier to its landing, so its kinetics means little for bulky precursors.", "network": "The steps were listed by rule: the loss of each ligand, the scissions of small fragments, chosen transfers of H and of ligands, and the ways to volatile products. A step outside that list may be faster. A metal complex or silane that any of our cycles doses is taken only in the pose in which it lands, even where a step makes it on the face. Some have a form that is lower by 0.2 to about 2 eV, so such a step can be far too slow. A larger ligand breaks down only by the one or two routes that a rough search with the learned potential PET-MAD found easiest, and takes H in one order. That choice matters: for one Ru precursor, adding other cycles' carbon fragments cut the growth 7 to 600 times, and the precursor's own deposition thousands of times.", "rates": "Harmonic transition-state theory, on the adsorbates' own modes less a saddle's lowest, with those under 50 cm⁻¹ raised to that, and ideal gases with their full entropy. There's no tunnelling, and equivalent paths count once. Diffusion and a molecule's landing in its adsorbed state are assumed to have no barrier. An atom joins or leaves a solid, with no barrier, as a bare adatom. On a flat face a lone one usually lies well above the solid, so the last ligand may leave more easily at a real step or island. A metal atom can also do so with one of the face's O, as at a kink, and in a further run with one halogen. Either can give etching, which may or may not be real. Where DFT's layers of a compound film's own elements, or of Al or Zn, gather into islands, atoms also pass straight between those and the solids, which can speed etching as well as growth, though a step's values are a lone adatom's. Other atoms first have to leave theirs.", "simulation": "Our own mean-field rate equations, with 15 sites a nm² and nothing fitted to measurements, ran from the clean face for up to 100 cycles. Residues can go on building up for thousands, so even a growth that isn't marked as still changing may later fall, or stop. By-products never return, one with a metal, Si or B but no C or H leaves no faster than its vapour pressure in that functional allows (where it isn't also a reactant, and the calculated solids and 100 Pa of O2 can make it up; RPBE's is often many powers of ten above the others', and can give false etching), and the face keeps its structure. In a cycle, residues stay on top and block the face, and a solid that their chemical potentials favour is only noted. The precursor was also run by itself, on the steps that all its cycles on this face share, and once more with its metal's carbides, nitrides, oxides and phosphides free to grow and one atomic layer of the film within reach. Any carbon of its own can also become graphite, with no barrier, in a third such run, and in no other. In those three its own O, and its N except on a nitride, are crowded as its other fragments are. No other solid has a surface of its own, so the model can miss the growth of an oxide that ends a real window. The cycles ended sooner only where they repeated exactly, or were very slow to integrate. Any others are marked as still changing if their deposit varied by over 5% plus 0.005 atoms a nm² in the last 30, unless they swing. A swing's mean can depend on the time steps. The metal and each calculated compound of the film's two elements can grow, with no barrier to nucleation or to mixing, though a bare metal atom reaches a compound only through its pure solid, and one atomic layer of the earlier film can react in each cycle, or in the whole of a reactant's run by itself. Many windows rest on that depth. Si or B that nothing takes up stays adsorbed, so its dose limits itself by assumption. Bare foreign adatoms that are under 1e-20 a site name no solid, unless the face also holds islands of them, or bare carbon chains.", "crowding": "A fragment's binding weakens as in DFT's layers of it, or of one with the same two or more atoms other than H, and steeply beyond the densest, which a small cell can make too sharp for a large ligand. Any other, and NH3, is raised by the layer's spreading pressure times its van der Waals footprint, and if it's volatile by at most its binding. Any attraction in DFT's layers is left out, unless single atoms gather into islands. A gas with a calculated vapour pressure counts as volatile above 1e-4 Pa, a sharp switch that can itself start or stop the growth. Only this cycle's own layers lend their curves, so another cycle on this face may crowd the same fragment differently. A molecule that may lie on top of the layer takes almost no room, so one that evaporates slowly can pile up past a layer. A metal complex's saddle is raised as its reactants are, and any other by the mean of its two sides. There are no hydrogen bonds between unlike species, so NH3 and H2O are hindered too much. In 5678 of our rev-vdW-DF2 calculations of a fragment or a saddle in a layer of another, made after this rule was chosen, the mean rise was 0.52 eV, and 0.80 eV by this rule, whose mean error was 0.50 eV (77% of the rises' mean size). 40% of those layers were of O, CO, Cl or F, and 75% on pure metals. A full layer can jam, since a step's products need their whole size in it, which can give a false lack of growth. Growth can be very sensitive to those sizes: making one residue 7% smaller cut one cycle's a hundredfold, and giving fragments that differ only in H their own sizes, in place of one, moved some onsets by over 200 K, in several functionals alike. The model also assumes that H crowds only H, that bare metal atoms crowd only each other, that a co-reactant's own O, N, halogen, Si, B, Al or Zn species crowd only each other (but for O beside a halide or oxide precursor), and that all the rest crowd each other. In DFT's layers those groups do crowd each other. The assumption stands in for a real layer's defects and for reactions on top of it, so the groups' amounts can add up to more than a real face holds. One further run has a single group. Where a layer was calculated in two cells, and its lone fragment binds more strongly in the wider one than in the narrower, that gain is left out, as is any smaller repulsion."}, "checks_against_measurements": ["This model missed our pass mark against published processes (70% of each outcome right, and temperatures within 50 K, better than guessing their median and 75% in order). So did an earlier version, whose cases guided its changes. It ran at its own doses, on flat faces, and is fitted to no case, but wasn't built blind to any. Growth counted, self-limited or not, at any temperature that the paper tried, unless one foreign solid stayed favoured. The figures are rev-vdW-DF2's. Its new cases are too few for a pass. Of 6 processes that grew the metal, it grew it in 3, but all of those are just old cases with one more dose. In 6 that grew an oxide or a nitride, it grew no metal, but nothing else either. For 7 precursors, its temperatures of decomposition were a mean 219 K from the published ones (42% of the absolute temperature; +162 K with its sign), or 120 K (23%; +40 K) if their carbon can become graphite, against 85 K for guessing their median. Many of the published ones are only upper bounds, and one is disputed. On the old cases, which are no test of the changes, it grew the metal in 19 of the 24 that did (RPBE in 4, and rev-vdW-DF2 in 2 if every adsorbate crowds every other), and wrongly in 3 of the 11 that didn't. It was off by 78 K (16%; +58 K) in 18 lowest reported temperatures of growth, against 47 K for guessing, and by 267 K (50%; +255 K) in 8 of decomposition, or 126 K (24%; +37 K) with graphite, against 86 K. Temperatures outside 50 to 650 °C count as those ends, and without graphite 9 of the 15 precursors didn't decompose below 650 °C. Most of the processes that grew the metal burn the ligands of Ru, Rh or Ir, and none confirms the model's growth from a chloride, or of a silicide or an aluminide.", "The model also missed our pass mark on published processes for Co, Cu, Ni, Pt, W and four nitrides, with no silicide or aluminide among them. They were listed beforehand, but the model was then changed after runs on closely related cycles, and a few weren't calculated. In rev-vdW-DF2 it grew the metal in 13 of 15 that did (7 if every adsorbate crowds every other, and 4 in RPBE), though two of those were only a Cu precursor's own decomposition. The count stayed at 13 until more of nitrogen's steps were added, which made it 14, but that came after these results had been seen, so the gain is no test. It grew the metal in just 2 of 12 more that had been set aside as poorer tests. It grew a conducting nitride in 2 of 10 that did, and only from 450 °C. Of 28 that gave an oxide, another nitride or nothing, it wrongly grew the conductor in 11 (4 with that crowding), and nothing in 14. With O₂ or O₃ as the only co-reactant, all 12 processes of Co, Cu, Ni and W really gave oxides, but it gave the metal in 7. It was off by a mean 122 K (23% of the absolute temperature; +89 K with its sign) in 11 lowest reported temperatures of growth, most of all on the nitrides, against 79 K for guessing their median. In 11 temperatures of decomposition, many only bounds and none on Cu or Ni, it was off by 264 K (51%; +264 K), or 135 K (26%; +84 K) with graphite, against 66 K. Those figures count as 650 °C the 2 that didn't grow below that, and the 7 that didn't decompose (1 with graphite).", "Against the tabulated enthalpies of 26 whole reactions of 12 precursors (halides, carbonyls and RuO₄), for each molecule of precursor, the mean absolute error was 1.57 eV (47% of the mean size) in rev-vdW-DF2, 1.59 (47%) in r²SCAN+rVV10, 1.94 (57%) in optB88-vdW and 1.76 (52%) in RPBE. Every one was too far uphill in every method, so the methods' spread doesn't show this error. VASP repeated three of them in all but RPBE, and was a further 0.05 to 0.36 eV uphill (2% to 13% of the error). In rev-vdW-DF2, 93 differences between them of over 0.3 eV (5.1 on average) were 15% off, and 95% had the right sign. So rev-vdW-DF2 missed our pass mark (0.5 eV and 15%). For 3 that burn two precursors' ligands, the mean absolute error was 5.53 eV (8.9% of the mean size) in rev-vdW-DF2, 4.46 (7.1%) in r²SCAN+rVV10, 5.67 (9.1%) in optB88-vdW and 4.88 (7.8%) in RPBE. So rev-vdW-DF2 missed our pass mark (the same).", "Against 15 barriers of small molecules on Ru, Rh, Ir and NiAl, derived from measurements (three are those of functionals that match molecular beams, one of them RPBE), the mean absolute error was 0.41 eV (46% of the mean size) in rev-vdW-DF2, 0.50 (55%) in r²SCAN+rVV10, 0.35 (39%) in optB88-vdW and 0.16 (18%) in RPBE. On average rev-vdW-DF2 put the 7 from the gas 0.56 eV (77%) too low, the 5 splittings on the surface 0.29 eV (31%) too low and the 3 recombinations 0.28 eV (22%) too high. In rev-vdW-DF2, 29 differences between them of over 0.2 eV (0.87 on average) were 58% off, and 86% had the right sign. So rev-vdW-DF2 missed our pass mark (0.2 eV and 25%, with differences under 50% off and 85% right in sign). RPBE met it. Trends between faces are barely tested. No measured case had a halogen, a precursor or a large ligand, or was on Mo or a silicide.", "Against 9 binding energies of H, O and small molecules on Ru, Rh and Ir, derived from measurements, the mean absolute error was 0.33 eV (29% of the mean size) in rev-vdW-DF2, 0.49 (43%) in r²SCAN+rVV10, 0.33 (29%) in optB88-vdW and 0.29 (25%) in RPBE. In rev-vdW-DF2, all of them were too strong. RPBE's error is mostly that of NH₃ and two alkanes, which it binds too weakly or not at all. In rev-vdW-DF2, 7 differences between them of over 0.2 eV (0.61 on average) were 25% off, and 100% had the right sign. So rev-vdW-DF2 missed our pass mark (0.2 eV and 25%, with differences under 50% off and 85% right in sign). Trends between faces are barely tested. No measured case had a halogen, a precursor or a large ligand, or was on Mo or a compound."], "this_network": {"fragments": 102, "steps": {"with a saddle": 160, "with no saddle on their lowest proposed path": 7, "with an estimated top": 8, "dropped, since a fragment of theirs falls apart by itself": 1}, "layers": 21}, "how_steps_are_given": "Each functional's list is the reaction energy and the barrier (electronic, in eV), and log10 of the rate constant per second at 200, 300 and 400 °C. All are for the bare face, and count from reactants that lie apart, so crowding changes them. A rate is the constant times each reactant's coverage, and a landing's is for one site at its dose's pressure. The bonds and the prefactor are rev-vdW-DF2's, and the prefactor goes with the electronic barrier at 300 °C. The lists of fastest steps rank only scissions, chosen transfers and desorption, and not additions or most other reverse steps, which may be faster.", "cycle": {"simulation": "rev-vdW-DF2's at 575 °C", "outcome": "self-limited growth, off the film's composition, with solid SiO2 favoured", "its last cycle's balance for each Mo atom, to two figures, without traces but with side reactions, which an endless supply of gas can make huge": "1.4 MoO2Br2(g) + 5.2 SiH3N(CH3)2(g) → MoSi2(s) + 0.066 MoOBr3(g) + 0.3 MoOBr2(g) + 5 CH3NCH2(g) + 0.97 SiBr2(g) + 0.15 HCN(g) + 2.2 SiO(g) + 0.15 CO(g) + 11 H2(g)", "route": "One closed route along that cycle's net flows, for one unit of MoSi2. Others run beside it, so its net reaction needn't be the balance.", "net": {"reaction": "MoO2Br2(g) + 5 SiH3N(CH3)2(g) → MoSi2(s) + 5 CH3NCH2(g) + SiBr2(g) + 2 SiO(g) + 10 H2(g)", "electronic energy, and free energy at 200, 300 and 400 °C with each gas at 1 bar, in eV": {"rev-vdW-DF2": [8.64, 0.14, -1.36, -2.88], "r²SCAN+rVV10": [10.37, 1.87, 0.36, -1.16], "optB88-vdW": [9.14, 0.64, -0.86, -2.38], "RPBE": [8.0, -0.5, -2.0, -3.52]}, "agreement": "The functionals disagree on the sign at 300 °C, where they differ by up to 2.36 eV, or 206% of its mean size.", "by_other_methods": {"about": "Enthalpy at 298 K, partly from measurement. The gases and the solid's free atoms are in each method, in Gaussians, with rev-vdW-DF2's vibrations. The atoms condense by their elements' measured enthalpies of sublimation (CRC Handbook, 2000), and a compound forms from its elements in rev-vdW-DF2. It has no spin–orbit coupling, whose lowering of a heavy atom would put deposition further downhill. No rate or simulation uses it. Against the tabulated enthalpies of 12 reductions of gaseous halides and oxides by H₂, the mean absolute error was 0.46 eV (20% of the mean size) in ωB97M-V, 0.55 (23%) in ωB97M(2) and 0.35 (15%) in CCSD(T). So ωB97M-V missed our pass mark (0.5 eV and 15%). On the 26 reactions by which the slabs' methods were checked, the mean absolute error was 0.72 eV (21% of the mean size) in ωB97M-V, 0.85 (25%) in ωB97M(2) and 0.32 (9.4%) in CCSD(T). On the 3 that burn ligands, the mean absolute error was 1.68 eV (2.7% of the mean size) in ωB97M-V, 1.68 (2.7%) in ωB97M(2) and 0.32 (2.1%) in CCSD(T) (on the 1 that gave a value). No scored case had Rh or Ir.", "enthalpy_at_25_°C_eV": {"CCSD(T)": 6.84, "ωB97M-V": 6.74, "ωB97M(2)": 7.69}}}, "doses": [{"dose": "MoO2Br2", "sum": "MoO2Br2(g) + 3 Si* → MoSi2(s) + SiBr2(g) + 2 O*", "steps": [{"step": "MoO2Br2(g) → MoO2Br2*", "rev-vdW-DF2": [-2.96, 0.0, 3.7, 3.6, 3.6], "r²SCAN+rVV10": [-3.33, 0.0, 3.7, 3.6, 3.6], "optB88-vdW": [-2.85, 0.0, 3.7, 3.6, 3.6], "RPBE": [-0.96, 0.0, 3.7, 3.6, 3.6]}, {"step": "MoO2Br2* → MoO2Br* + Br*, with no saddle by assumption", "note": "Many starts of MoO2Br2* fell apart as they relaxed on the learned potential PET-MAD, so the simulation lets it split and rejoin with no saddle, beside any path that has one. DFT didn't test that.", "reaction_energy_eV": {"rev-vdW-DF2": -0.78, "r²SCAN+rVV10": -0.75, "optB88-vdW": -0.81, "RPBE": -0.83}}, {"step": "MoO2Br* → MoO2* + Br*", "note": "Its lowest proposed path only rose, with no saddle, so the barrier is a lower bound for that path.", "rev-vdW-DF2": [0.05, 0.4, 8.8, 9.6, 10.1], "r²SCAN+rVV10": [0.11, 0.46, 8.2, 9.0, 9.6], "optB88-vdW": [0.01, 0.35, 9.3, 10.0, 10.5], "RPBE": [-0.24, 0.04, 12.6, 12.7, 12.8], "log10_prefactor": 13.0}, {"step": "MoO2* → MoO* + O*", "rev-vdW-DF2": [-0.22, 0.32, 9.1, 9.7, 10.2], "r²SCAN+rVV10": [-0.25, 0.36, 8.7, 9.4, 9.9], "optB88-vdW": [-0.22, 0.32, 9.2, 9.8, 10.2], "RPBE": [-0.27, 0.22, 10.2, 10.6, 10.9], "bonds_at_the_saddle": "Mo–O 3.18 Å", "log10_prefactor": 12.6}, {"step": "MoO* → Mo(s) + O*, as at a kink, with no saddle by assumption", "reaction_energy_eV": {"rev-vdW-DF2": -1.42, "r²SCAN+rVV10": -1.5, "optB88-vdW": -1.4, "RPBE": -0.92}}, {"step": "1/2 Mo(s) + Si* → 1/2 MoSi2(s)", "times": "2", "reaction_energy_eV": {"rev-vdW-DF2": -0.9, "r²SCAN+rVV10": -0.98, "optB88-vdW": -0.83, "RPBE": -0.88}}, {"step": "Br* + Si* → SiBr*", "rev-vdW-DF2": [0.26, 1.01, 2.1, 3.9, 5.3], "r²SCAN+rVV10": [0.26, 1.18, 0.2, 2.4, 4.0], "optB88-vdW": [0.2, 0.95, 2.7, 4.5, 5.7], "RPBE": [0.1, 1.1, 1.1, 3.1, 4.6], "bonds_at_the_saddle": "Si–Br 2.64 Å", "log10_prefactor": 12.8}, {"step": "SiBr* + Br* → SiBr2*", "rev-vdW-DF2": [0.48, 1.05, 1.7, 3.6, 5.0], "r²SCAN+rVV10": [0.52, 1.16, 0.5, 2.6, 4.1], "optB88-vdW": [0.44, 1.04, 1.8, 3.7, 5.1], "RPBE": [0.39, 1.02, 2.0, 3.9, 5.2], "bonds_at_the_saddle": "Br–Si 2.74 Å", "log10_prefactor": 12.9}, {"step": "SiBr2* → SiBr2(g)", "rev-vdW-DF2": [2.64, 2.64, -10.1, -5.4, -2.1], "r²SCAN+rVV10": [2.96, 2.96, -13.5, -8.2, -4.5], "optB88-vdW": [2.63, 2.63, -10.0, -5.3, -2.0], "RPBE": [1.8, 1.8, -1.2, 2.0, 4.2], "log10_prefactor": 17.8}]}, {"dose": "SiH3N(CH3)2", "sum": "5 SiH3N(CH3)2(g) + 2 O* → 5 CH3NCH2(g) + 2 SiO(g) + 10 H2(g) + 3 Si*", "steps": [{"step": "SiH3N(CH3)2(g) → SiH3N(CH3)2*", "times": "5", "rev-vdW-DF2": [-1.5, 0.0, 5.0, 4.9, 4.9], "r²SCAN+rVV10": [-1.64, 0.0, 5.0, 4.9, 4.9], "optB88-vdW": [-1.41, 0.0, 5.0, 4.9, 4.9], "RPBE": [-0.54, 0.0, 5.0, 4.9, 4.4]}, {"step": "SiH3N(CH3)2* → SiH2N(CH3)2* + H*", "times": "5", "note": "Its lowest proposed path had no saddle. Any further barrier is the height of a pose on that path over the lowest one.", "rev-vdW-DF2": [-0.7, 0.0, 13.0, 13.1, 13.1], "r²SCAN+rVV10": [-0.7, 0.0, 13.0, 13.0, 13.1], "optB88-vdW": [-0.73, 0.0, 13.0, 13.1, 13.1], "RPBE": [-0.73, 0.0, 13.0, 13.1, 13.1], "log10_prefactor": 13.1}, {"step": "SiH2N(CH3)2* → SiHN(CH3)2* + H*", "times": "5", "rev-vdW-DF2": [-0.18, 0.71, 6.0, 7.3, 8.2], "r²SCAN+rVV10": [-0.24, 0.68, 6.4, 7.5, 8.4], "optB88-vdW": [-0.11, 0.74, 5.7, 7.0, 7.9], "RPBE": [-0.15, 0.7, 6.2, 7.4, 8.3], "bonds_at_the_saddle": "Si–H 1.87 Å", "log10_prefactor": 13.5}, {"step": "SiHN(CH3)2* → SiN(CH3)2* + H*", "times": "5", "rev-vdW-DF2": [-0.37, 0.49, 8.3, 9.2, 9.8], "r²SCAN+rVV10": [-0.38, 0.51, 8.0, 8.9, 9.6], "optB88-vdW": [-0.38, 0.47, 8.5, 9.3, 9.9], "RPBE": [-0.4, 0.48, 8.4, 9.2, 9.8], "bonds_at_the_saddle": "Si–H 2.96 Å", "log10_prefactor": 13.4}, {"step": "SiN(CH3)2* → N(CH3)2* + Si*", "times": "5", "rev-vdW-DF2": [0.06, 1.08, 0.4, 2.3, 3.7], "r²SCAN+rVV10": [0.1, 1.19, -0.8, 1.4, 2.9], "optB88-vdW": [0.12, 1.08, 0.4, 2.3, 3.7], "RPBE": [0.41, 1.5, -4.1, -1.3, 0.6], "bonds_at_the_saddle": "N–Si 2.24 Å", "log10_prefactor": 11.9}, {"step": "N(CH3)2* → CH3NCH2* + H*", "times": "5", "rev-vdW-DF2": [-0.28, 1.46, -1.0, 1.5, 3.2], "r²SCAN+rVV10": [-0.34, 1.46, -1.1, 1.4, 3.2], "optB88-vdW": [-0.23, 1.58, -2.3, 0.4, 2.3], "RPBE": [-0.11, 1.4, -0.4, 2.0, 3.7], "bonds_at_the_saddle": "C–H 1.42 Å", "log10_prefactor": 14.3}, {"step": "CH3NCH2* → CH3NCH2(g)", "times": "5", "rev-vdW-DF2": [2.3, 2.3, -5.1, -1.0, 1.9], "r²SCAN+rVV10": [2.45, 2.45, -6.7, -2.4, 0.7], "optB88-vdW": [2.28, 2.28, -4.9, -0.9, 2.0], "RPBE": [1.19, 1.19, 6.8, 8.8, 10.2], "log10_prefactor": 19.2}, {"step": "Si* + O* → SiO*", "times": "2", "rev-vdW-DF2": [0.19, 0.59, 6.7, 7.8, 8.6], "r²SCAN+rVV10": [0.29, 0.74, 5.2, 6.5, 7.5], "optB88-vdW": [0.12, 0.58, 6.9, 8.0, 8.7], "RPBE": [0.26, 0.59, 6.8, 7.8, 8.6], "bonds_at_the_saddle": "O–Si 2.30 Å", "log10_prefactor": 13.0}, {"step": "SiO* → SiO(g)", "times": "2", "rev-vdW-DF2": [2.32, 2.32, -7.3, -3.2, -0.3], "r²SCAN+rVV10": [2.62, 2.62, -10.6, -5.8, -2.6], "optB88-vdW": [2.24, 2.24, -6.5, -2.5, 0.3], "RPBE": [1.66, 1.66, -0.3, 2.6, 4.7], "log10_prefactor": 17.2}, {"step": "2 H* → H2*", "times": "10", "note": "Its top is the highest of several saddles.", "rev-vdW-DF2": [1.01, 1.18, 2.1, 4.3, 6.0], "r²SCAN+rVV10": [1.17, 1.29, 0.9, 3.4, 5.2], "optB88-vdW": [0.96, 1.14, 2.5, 4.7, 6.3], "RPBE": [0.86, 1.11, 2.8, 5.0, 6.5], "bonds_at_the_saddle": "H–H 0.76 Å", "log10_prefactor": 14.8}, {"step": "H2* → H2(g)", "times": "10", "rev-vdW-DF2": [0.06, 0.06, 11.4, 11.4, 11.3], "r²SCAN+rVV10": [0.05, 0.05, 11.5, 11.4, 11.4], "optB88-vdW": [0.07, 0.07, 11.3, 11.2, 11.2], "RPBE": [-0.01, 0.0, 12.2, 12.0, 11.8], "log10_prefactor": 11.9}]}]}, "competing_reactions": {"fastest_steps_of_each_reactant_and_ligand": {"MoO2Br2*": [{"step": "MoO2Br2* → MoO2Br* + Br*, with no saddle by assumption", "values": "as above"}, {"step": "MoO2Br2* → MoOBr2* + O*", "rev-vdW-DF2": [-1.03, 0.4, 9.0, 9.7, 10.2], "r²SCAN+rVV10": [-1.1, 0.45, 8.5, 9.3, 9.9], "optB88-vdW": [-1.04, 0.39, 9.1, 9.8, 10.3], "RPBE": [-1.03, 0.4, 9.0, 9.7, 10.3], "bonds_at_the_saddle": "Mo–O 2.38 Å", "log10_prefactor": 13.2}, {"step": "MoO2Br2* → MoO2Br* + Br*", "rev-vdW-DF2": [-0.78, 0.52, 8.1, 9.0, 9.7], "r²SCAN+rVV10": [-0.75, 0.62, 7.1, 8.2, 9.0], "optB88-vdW": [-0.81, 0.42, 9.2, 10.0, 10.5], "RPBE": [-0.83, 0.14, 12.1, 12.4, 12.5], "bonds_at_the_saddle": "Mo–Br 3.34 Å", "log10_prefactor": 13.6}, {"step": "MoO2Br2* → MoO2Br2(g)", "rev-vdW-DF2": [2.96, 2.96, -11.6, -6.2, -2.5], "r²SCAN+rVV10": [3.33, 3.33, -15.6, -9.6, -5.4], "optB88-vdW": [2.85, 2.85, -10.4, -5.3, -1.7], "RPBE": [0.96, 0.96, 9.7, 11.3, 12.4], "log10_prefactor": 19.7}], "SiH3N(CH3)2*": [{"step": "SiH3N(CH3)2* → SiH2N(CH3)2* + H*", "values": "as above"}, {"step": "SiH3N(CH3)2* → N(CH3)2* + SiH3*", "note": "In DFT further bonds parted beyond its top.", "rev-vdW-DF2": [-0.88, 0.52, 6.0, 7.0, 7.7], "r²SCAN+rVV10": [-0.83, 0.58, 5.3, 6.4, 7.2], "optB88-vdW": [-0.94, 0.49, 6.3, 7.2, 7.9], "RPBE": [-0.58, 0.64, 4.7, 5.9, 6.7], "bonds_at_the_saddle": "N–Si 2.43 Å", "log10_prefactor": 11.5}, {"step": "SiH3N(CH3)2* → SiH3N(CH3)2(g)", "rev-vdW-DF2": [1.5, 1.5, 1.9, 4.6, 6.5], "r²SCAN+rVV10": [1.64, 1.64, 0.4, 3.3, 5.4], "optB88-vdW": [1.41, 1.41, 2.9, 5.4, 7.1], "RPBE": [0.54, 0.54, 12.2, 13.0, 13.1], "log10_prefactor": 17.8}]}, "the_precursor_alone": {"about": "One dose and purge of the precursor on the clean face at 400 °C, in rev-vdW-DF2's simulation.", "gases_given_off_less_taken_up_per_nm2": {"MoO2Br2(g)": -15, "MoOBr3(g)": 9.3, "MoBr4(g)": 0.051, "SiBr2(g)": 0.049, "MoOBr2(g)": 0.0085}, "left_on_each_nm2": {"O*": 20, "SiBr2*": 0.5}, "one_of_its_routes": "1/12 Mo5Si3(s) + MoO2Br2(g) → 1/4 Mo3Si(s) + 2/3 MoOBr3(g) + 4/3 O*", "steps": [{"step": "MoO2Br2(g) → MoO2Br2*", "values": "as above"}, {"step": "MoO2Br2* → MoOBr2* + O*", "times": "2/3", "values": "as above"}, {"step": "MoO2Br2* → MoO2Br* + Br*, with no saddle by assumption", "times": "1/3", "values": "as above"}, {"step": "MoO2Br* → MoO2* + Br*", "times": "1/3", "values": "as above"}, {"step": "MoOBr2* + Br* → MoOBr3*", "times": "2/3", "rev-vdW-DF2": [0.88, 1.13, 0.8, 2.8, 4.3], "r²SCAN+rVV10": [0.96, 1.21, -0.1, 2.2, 3.8], "optB88-vdW": [0.85, 1.09, 1.2, 3.2, 4.6], "RPBE": [0.72, 0.94, 2.8, 4.5, 5.7], "bonds_at_the_saddle": "Mo–Br 3.46 Å", "log10_prefactor": 12.8}, {"step": "MoOBr3* → MoOBr3(g)", "times": "2/3", "rev-vdW-DF2": [3.66, 3.66, -18.3, -11.7, -7.1], "r²SCAN+rVV10": [3.82, 3.82, -20.0, -13.1, -8.3], "optB88-vdW": [3.55, 3.55, -17.1, -10.7, -6.2], "RPBE": [1.78, 1.78, 1.7, 4.8, 7.0], "log10_prefactor": 20.5}, {"step": "MoO2* → MoO* + O*", "times": "1/3", "values": "as above"}, {"step": "MoO* → Mo(s) + O*, as at a kink, with no saddle by assumption", "times": "1/3", "values": "as above"}, {"step": "3/4 Mo5Si3(s) → 5/4 Mo3Si(s) + Si*", "times": "1/5", "reaction_energy_eV": {"rev-vdW-DF2": 0.93, "r²SCAN+rVV10": 1.01, "optB88-vdW": 0.9, "RPBE": 0.94}}, {"step": "5/3 Mo(s) + Si* → 1/3 Mo5Si3(s)", "times": "1/5", "reaction_energy_eV": {"rev-vdW-DF2": -1.21, "r²SCAN+rVV10": -1.34, "optB88-vdW": -1.14, "RPBE": -1.21}}]}, "by_thermodynamics": {"about": "Each reactant's most favourable overall reaction by itself or with the film, whatever its rate, among the calculated solids and this network's gases, by rev-vdW-DF2's free energy at 300 °C.", "MoO2Br2": {"reaction": "11/8 Mo5Si3(s) + MoO2Br2(g) → 21/8 Mo3Si(s) + SiO2(s) + 1/2 SiBr4(g)", "electronic energy, and free energy at 200, 300 and 400 °C with each gas at 1 bar, in eV": {"rev-vdW-DF2": [-3.68, -2.92, -2.78, -2.64], "r²SCAN+rVV10": [-4.26, -3.5, -3.36, -3.22], "optB88-vdW": [-3.89, -3.13, -2.99, -2.85], "RPBE": [-2.57, -1.81, -1.67, -1.53]}, "agreement": "The functionals agree on the sign at 300 °C, where they differ by up to 1.69 eV, or 63% of its mean size."}, "SiH3N(CH3)2": {"reaction": "0.6071 Mo5Si3(s) + SiH3N(CH3)2(g) → 1.036 MoSi2(s) + 1/4 Si3N4(s) + 2 MoC(s) + 9/2 H2(g)", "electronic energy, and free energy at 200, 300 and 400 °C with each gas at 1 bar, in eV": {"rev-vdW-DF2": [-1.51, -3.78, -4.09, -4.43], "r²SCAN+rVV10": [-1.34, -3.61, -3.93, -4.26], "optB88-vdW": [-1.42, -3.69, -4.01, -4.34], "RPBE": [-0.29, -2.55, -2.87, -3.2]}, "agreement": "The functionals agree on the sign at 300 °C, where they differ by up to 1.22 eV, or 33% of its mean size."}}, "decomposition_in_the_gas": {"method": "Single points in Gaussian bases in our DFT code, on PBE0-D3(BJ) structures, for the single steps that a search with the learned potential OrbMol-v2 found likeliest. Saddles have transition-state theory's rates, and bonds that break without one a ceiling, from rejoining at every collision. The rates are for 10 Pa of the vapour in 100 Pa of N2, and are forward ones alone, so less is lost where the products rejoin. Surfaces, chains and routes of several steps aren't counted, and can be far faster. Against 5 measured rates of silanes' and aluminium alkyls' eliminations at high pressure, the rates were off by a mean factor of 18.1 in ωB97M-V, 19.8 in PBE0-D3(BJ) and 86.0 in r²SCAN-D4. As free-energy barriers, in ωB97M-V, 8 differences between them of over 0.2 eV (0.68 on average) were 29% off, and 100% had the right sign. So ωB97M-V missed our pass mark (tenfold, with differences under 50% off and 85% right in sign). No transition metal's rate was checked, nor the slowing at low pressure. These rates aren't in the simulation.", "MoO2Br2": {"fastest_at_400_°C": "MoO2Br2 → MoO2Br + Br", "log10 of a ceiling on the calculated channels' forward rate per second at 200, 300 and 400 °C": {"ωB97M-V": [-20.3, -14.4, -10.3], "PBE0-D3(BJ)": [-22.4, -16.1, -11.7], "r²SCAN-D4": [-24.1, -17.5, -12.9], "ωB97M(2)": [-22.9, -16.5, -12.0], "CCSD(T)": [-22.0, -15.8, -11.5]}}, "SiH3N(CH3)2": {"fastest_at_400_°C": "SiH3N(CH3)2 → SiHN(CH3)2 + H2", "log10 of the calculated channels' forward rate per second at 200, 300 and 400 °C": {"ωB97M-V": [-14.8, -9.8, -6.3], "PBE0-D3(BJ)": [-13.4, -8.7, -5.3], "r²SCAN-D4": [-12.9, -8.3, -4.9], "ωB97M(2)": [-15.8, -10.6, -7.0], "CCSD(T)": [-15.0, -10.0, -6.5]}}}}, "simulated_growth": {"about": "Simulated every 25 °C. Growth is the metal's atoms a nm² in the last cycle, and counts from 0.15. It's unlimited, as in chemical vapour deposition, if it's over 30 or if a dose of the precursor by itself still deposits over a quarter as much after 200 to 1,900 s of it, on the shared steps, which lack any traps or routes that this cycle's add. That deposit may then still be changing, by tenfold or more. What one reactant deposits otherwise is named at about that share, and etching is a net loss of the metal. Such rates assume an endless supply of gas. Self-limited growth needn't be saturated, since the cycle may clear the residues that stop a reactant by itself. A window is where growth is self-limited, the metal's share of the deposit is within 9 at.% of the film's, the precursor doesn't go on depositing with its residues, and no foreign solid is named. One is named only if it's favoured at the end of every dose (in unlimited growth, of the precursor's), among the elements and the incomplete set of compounds, nearly all binary, that were calculated. The face also has to hold over one atom a nm² of each of its foreign elements, even if only in whole ligands, so a solid may be favoured within a window too. Of several, the one that gains most for each of its atoms is named, though another may be more stable. Where the cycles swing, and no solid passes that test in all of them, one that passes it in over half of them is named. All four functionals put every checked deposition from a halide, a carbonyl or RuO4 too far uphill, by about half of its enthalpy's mean size, so a lack of growth, or etching, may be false even where they agree.", "doubt": "MoOBr2 or SiO leaves as fast as its vapour pressure in the model allows at 550 to 650 °C in rev-vdW-DF2; 375 °C in r²SCAN+rVV10; 550 to 650 °C in optB88-vdW; 425 to 550 °C in RPBE. That rate is an upper bound, and the pressure can be several powers of ten off, so any etching, onset or end of growth there is unsure. Near or below the simulated amounts of O*, DFT's layers rebuild the face or react, so their saturation is unsure, and a real face may go on reacting.", "rev-vdW-DF2": {"outcomes": {"50 to 125 °C": "no growth of Mo5Si3, with solid SiO2 favoured", "150 to 225 °C": "no growth of Mo5Si3, with solid C favoured", "250 to 550 °C": "no growth of Mo5Si3, with solid SiO2 favoured", "575 to 650 °C": "self-limited growth, off the film's composition, with solid SiO2 favoured"}, "°C": [100, 150, 200, 250, 300, 350, 400], "Mo in a cycle": [0, 0.021, 0, 0, 0, 0, 0], "Si in a cycle": [0.0072, 0.041, 0, 0, 0, 0, 0], "Mo from the precursor alone": [0, 0.0092, 0, 0, 0, 0, 0], "earlier_cycles_that_did_grow_where_the_last_doesn't,_if_ten_or_more": {"175 °C": 10}, "where_the_layer_swings_from_cycle_to_cycle_so_that_the_last_ones'_mean_is_given": "625 °C", "at_400_°C_where_the_cycles_give_no_growth": {"left_on_each_nm2": {"O*": 20, "Si*": 18}}}, "r²SCAN+rVV10": {"outcomes": {"50 to 150 °C": "no growth of Mo5Si3, with solid SiO2 favoured", "175 to 250 °C": "no growth of Mo5Si3, with solid C favoured", "275 to 650 °C": "no growth of Mo5Si3, with solid SiO2 favoured"}, "°C": [100, 150, 200, 250, 300, 350, 400], "Mo in a cycle": [0, 0, 0, 0, 0, 0, 0], "Si in a cycle": [0, 0.022, 0, 0, 0, 0, 0], "Mo from the precursor alone": [0, 0, 0, 0, 0, 0, 0], "still_changing_in_the_last_cycle": "175 to 200 °C", "at_400_°C_where_the_cycles_give_no_growth": {"left_on_each_nm2": {"O*": 20, "Si*": 18}}}, "optB88-vdW": {"outcomes": {"50 to 125 °C": "no growth of Mo5Si3, with solid SiO2 favoured", "150 to 250 °C": "no growth of Mo5Si3, with solid C favoured", "275 to 375 °C": "no growth of Mo5Si3, with solid SiO2 favoured", "400 to 425 °C": "no growth of Mo5Si3, with solid C favoured", "450 to 550 °C": "no growth of Mo5Si3, with solid SiO2 favoured", "575 to 650 °C": "self-limited growth, off the film's composition, with solid SiO2 favoured"}, "°C": [100, 150, 200, 250, 300, 350, 400], "Mo in a cycle": [0, 0, 0, 0, 0, 0, 0], "Si in a cycle": [0, 0.021, 0, 0, 0, 0, 0], "Mo from the precursor alone": [0, 0.023, 0, 0, 0, 0, 0], "still_changing_in_the_last_cycle": "175 °C", "where_the_layer_swings_from_cycle_to_cycle_so_that_the_last_ones'_mean_is_given": "600 °C", "at_400_°C_where_the_cycles_give_no_growth": {"left_on_each_nm2": {"O*": 22, "Si*": 5.0, "SiN(CH3)2*": 2.8}}}, "RPBE": {"outcomes": {"50 to 425 °C": "no growth of Mo5Si3, with solid SiO2 favoured", "450 to 475 °C": "self-limited growth, off the film's composition, with solid SiO2 favoured", "500 to 525 °C": "self-limited growth, off the film's composition", "550 to 650 °C": "self-limited growth, off the film's composition; a dose converts or removes nearly all of the main solid within reach, so the amounts may depend on that assumed depth"}, "°C": [100, 150, 200, 250, 300, 350, 400], "Mo in a cycle": [0, 0, 0, 0, 0, 0, 0.021], "Si in a cycle": [0, 0, 0, 0.051, 0, 0, 0.042], "Mo from the precursor alone": [0, 0, 0, 0, 0, 0, -0.005], "at_400_°C_where_the_cycles_give_no_growth": {"left_on_each_nm2": {"Si*": 14, "O*": 9.9}, "most_limiting_step": "SiO* → SiO(g), in the dose and purge of SiH3N(CH3)2. Its barrier on the bare face is 1.66 eV. Made ten times faster both ways, it raises the growth a few cycles later from 0.021 to 0.19, the most of 17 tried that pile up no residue. Over the last 20 of 200 more cycles the mean growth is 0.21 with that haste, and 0.021 without. The gas's vapour pressure may be what limits it."}}, "rev-vdW-DF2, if every adsorbate crowds every other": {"50 to 575 °C": "no growth of Mo5Si3, with solid SiO2 favoured", "600 to 650 °C": "self-limited growth, off the film's composition, with solid SiO2 favoured"}, "rev-vdW-DF2, if a metal atom can join or leave the film with one halogen, as at a kink": {"50 to 125 °C": "no growth of Mo5Si3, with solid SiO2 favoured", "150 to 225 °C": "no growth of Mo5Si3, with solid C favoured", "250 to 550 °C": "no growth of Mo5Si3, with solid SiO2 favoured", "575 to 650 °C": "self-limited growth, off the film's composition, with solid SiO2 favoured"}}, "one_simulated_cycle": {"about": "Cycle 9 of rev-vdW-DF2's simulation at 575 °C, on each nm². Only the largest amounts are given.", "doses": [{"dose": "MoO2Br2", "gases_given_off_less_taken_up": {"MoO2Br2(g)": -0.3, "SiBr2(g)": 0.21, "SiO(g)": 0.15, "MoOBr2(g)": 0.065, "MoOBr3(g)": 0.014}, "left_after_its_purge": {"O*": 20, "Si*": 17}, "change_in_solids": {"MoSi2(s)": 0.21}}, {"dose": "SiH3N(CH3)2", "gases_given_off_less_taken_up": {"H2(g)": 2.3, "SiH3N(CH3)2(g)": -1.1, "CH3NCH2(g)": 1.1, "SiO(g)": 0.32, "CO(g)": 0.033, "HCN(g)": 0.033}, "left_after_its_purge": {"O*": 20, "Si*": 18}, "change_in_solids": {}}]}, "simulated_window_up_to_400_°C": {"rev-vdW-DF2": "none", "r²SCAN+rVV10": "none", "optB88-vdW": "none", "RPBE": "none", "agreement": "No functional has one.", "rev-vdW-DF2, if every adsorbate crowds every other": "none", "rev-vdW-DF2, if a metal atom can join or leave the film with one halogen, as at a kink": "none"}}